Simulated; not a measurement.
{"formula": "C4H6CuO5", "space_group": "Pmn2_1", "property": "Bader charges", "method": {"name": "r²SCAN+rVV10, with Bader's analysis of the density", "program": "our DFT code", "known_error": "In our tests on over 100 crystals, our DFT code's and VASP's mean charges of an element differed by 0.01 e in the median, and by about 0.3 e at most, in perchlorates, where our DFT code's match a calculation with all the electrons."}, "notes": ["Sites are numbered by element in the order of the structure's list, and are given only where an element's atoms differ by 0.05 e or more.", "A Bader charge is not an oxidation state: in a salt it's usually smaller, and in an alloy it also counts how the atoms share the space.", "Our own script averages the atoms' charges, and gives any maximum of the density on a bond between two like atoms of a non-metal or metalloid to those atoms.", "The remaining notes are on the crystal's structure and ground state.", "r²SCAN binds monovalent Cu in oxides too weakly against divalent Cu and the metal, by about 0.1 eV for each Cu atom in our test against measurement. So it makes Cu₂O unstable against CuO and Cu, though the real one is stable.", "Without a U, the gap in r²SCAN+rVV10 of a compound with moments on an open d shell can be several times too narrow.", "r²SCAN+rVV10 can choose the wrong magnetic order, or give one to a crystal that really has none."], "caution": "The crystal's structure or ground state is in some doubt; see the notes after the results.", "structure": {"cell": {"a": 7.031, "b": 6.029, "c": 6.579}, "sites": [["Cu", "2a", 0, 0.0851, 0], ["H", "2a", 0, 0.4732, 0.5446], ["H", "2a", 0, 0.5861, 0.0872], ["H", "4b", 0.1103, 0.8575, 0.7054], ["H", "4b", 0.1264, 0.3275, 0.3547], ["C", "2a", 0, 0.427, 0.3843], ["C", "2a", 0, 0.631, 0.2492], ["C", "4b", 0.1769, 0.7748, 0.275], ["O", "2a", 0, 0.8006, 0.7784], ["O", "4b", 0.1958, 0.9478, 0.1667], ["O", "4b", 0.2005, 0.2842, 0.9028]], "relaxed_in": "r²SCAN+rVV10", "starting_structure": "a measured one from the Crystallography Open Database"}, "values": {"mean_charges_e": {"Cu": 1.26, "H": 0.25, "C": 0.84, "O": -1.22}, "charges_of_unlike_sites_e": {"H1": 0.06, "H2": 0.14, "H3": 0.62, "H4": 0.03, "C1": -0.02, "C2": -0.01, "C3": 1.7}, "mean_basin_volumes_Å3": {"Cu": 10.0, "H": 4.5, "C": 6.8, "O": 15.0}}, "ground_state": {"method": "r²SCAN+rVV10", "program": "our DFT code", "energy_above_hull_meV_per_atom": 114, "magnetic_order": "ferromagnetic", "kind_of_order_is_decided_in_this_method": false}, "notes_on_the_results": {"notes": ["The remaining notes are on the crystal's structure and ground state.", "Its volume ends 5% smaller than in the measured structure from which it began. The calculation leaves out thermal and zero-point expansion.", "The magnetic order is undecided, since the lowest states are too close to rank with confidence."]}, "run_times": {"this_property": ["Our DFT code, r²SCAN+rVV10 single point with Bader charges (32 atoms, 160 k-points, spin-polarised): 61 s on 16 vCPUs (AMD EPYC)."]}}